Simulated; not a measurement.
{"formula": "Ba2AgAuBi2", "space_group": "P-6m2", "property": "orbital make-up of the electronic states", "method": {"name": "r²SCAN+rVV10, with Löwdin's projections of the states", "program": "our DFT code", "known_error": "In our tests on 61 crystals, our DFT code and VASP agreed within 0.05 eV on a centre and 1 point on a share nine times in ten, but another choice of orbitals often changes a share by 10 to 60% of itself, and typically moves a centre by 0.1 eV, or by 0.3 for an early metal's d and 0.7 for a metal's p."}, "notes": ["Our DFT code projects the states on free atoms' orbitals, made orthogonal by Löwdin's method, and our own script averages over energy, so counts and shares are approximate.", "A shell's centre is the mean energy of the middle 80% of its filled states, over all its element's atoms, and its marks are the means around their 10% and 90% points. Its count includes its share of the bonds, so a formally empty shell has one too.", "Energies are from the Fermi level, and states are counted down to −12 eV, or −17 for Ba 5p, Bi 6s and Bi 6p. A shell may have gaps between its marks, so its centre is a mean and needn't be a level. Weight in a distant band can pull a mark far out, and the centre too.", "Densities of states are of both spins, and are converged to about 5%, except beside narrow peaks and in dips. Those at the Fermi level are averaged over about 0.1 eV, so beside a steep edge they take in its tail.", "The rest of the states lies in shells that aren't named, such as most elements' outer s, or in no orbital, as between the atoms. Most metals' empty p shells aren't projected on, so their neighbours' counts and shares take in part of that weight.", "The empty d shell of Ba is projected on for the shares, and not for the counts.", "The d shell of Ba is wide enough to take in part of the neighbours' states, so its weight at the Fermi level can be too high.", "These states are calculated without spin–orbit coupling, which would split Au 5d, Ba 5p and Bi 6p."], "values": {"filled_shells": {"Ba 5p": {"electrons_per_atom": 6.0, "centre_eV": -14.19, "lower_mark_eV": -14.4, "upper_mark_eV": -13.9}, "Ag 4d": {"electrons_per_atom": 9.9, "centre_eV": -5.13, "lower_mark_eV": -5.5, "upper_mark_eV": -4.6}, "Au 5d": {"electrons_per_atom": 9.8, "centre_eV": -4.76, "lower_mark_eV": -5.5, "upper_mark_eV": -3.9}, "Bi 6s": {"electrons_per_atom": 1.8, "centre_eV": -11.1, "lower_mark_eV": -11.8, "upper_mark_eV": -8.1}, "Bi 6p": {"electrons_per_atom": 4.5, "centre_eV": -2.37, "lower_mark_eV": -5.4, "upper_mark_eV": -1.1}}, "states_at_the_fermi_level_per_eV_per_atom": 0.031, "mean_states_per_eV_per_atom_in_ranges_from_the_fermi_level": {"−1.5 to 0 eV": 0.45, "−0.3 to 0 eV": 0.028, "0 to 0.3 eV": 0.035, "0 to 1.5 eV": 0.48}, "shares_at_the_fermi_level_percent": {"Bi 6p": 56, "Ba 5d": 15, "Au 5d": 8, "Ag 4d": 3, "Bi 6s": 3, "the rest": 15}, "states_at_the_fermi_level_per_eV_per_atom_of_its_element": {"Ba 5d": 0.014, "Ag 4d": 0.006, "Au 5d": 0.015, "Bi 6s": 0.003, "Bi 6p": 0.052}}, "structure": {"cell": {"a": 4.927, "c": 9.259}, "sites": [["Ba", "2g", 0, 0, 0.2513], ["Ag", "1c", "1/3", "2/3", 0], ["Au", "1f", "2/3", "1/3", 0.5], ["Bi", "1d", "1/3", "2/3", 0.5], ["Bi", "1e", "2/3", "1/3", 0]], "relaxed_in": "r²SCAN+rVV10", "starting_structure": "a calculated one from the Open Quantum Materials Database"}, "ground_state": {"method": "r²SCAN+rVV10", "program": "our DFT code", "energy_above_hull_meV_per_atom": 1, "magnetic_order": "none"}, "notes_on_the_results": {"notes": ["Within 1.5 eV of the Fermi level the density of states, per eV and atom and averaged over about 0.1 eV, is highest (1.87) at −1.30 eV. It stays above half of that from −1.48 to −1.18 eV. Within 1.5 eV of the Fermi level it is lowest (0.023) at −0.05 eV.", "The remaining notes are on the crystal's structure and ground state.", "The crystal's relaxation began in space group P3m1 with 6 atoms in the primitive cell, and ended within 0.03 Å of the higher symmetry of space group P-6m2."]}, "run_times": {"this_property": ["Our DFT code, r²SCAN+rVV10 single point with density of states, 2 runs (6 atoms, 256 k-points, 1,575-point k-mesh for the density of states): 21 to 23 s each on 16 vCPUs (AMD EPYC).", "Of these, the runs added for the analysis of the shells (methods run: r²SCAN+rVV10) used 6.1 vCPU-minutes.", "Of these, the runs added for the analysis of the Fermi level (methods run: r²SCAN+rVV10) used 5.6 vCPU-minutes.", "A calculation may also rest on runs that weren't added for it."]}}